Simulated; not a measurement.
{"step": "SiH3Cl* → SiH2Cl* + H*", "covered_by": "Cl*, 8 in the cell, or 6.9 a nm²", "face": "NiSi(111)", "about": "Part of a network of reactions for the thermal atomic layer deposition of NiSi on itself. The slab was cut from the crystal at rev-vdW-DF2's lattice (a = 5.156, b = 3.364, c = 5.600 Å), and is 8.2 Å thick, with its lowest 57% of atoms held and Ni and Si outermost. In rev-vdW-DF2 it had the lowest surface energy, by only 1 to 3%, of 39 endings of 9 low-index faces that aren't polar, each in its smallest cell, at chemical potentials midway between those of the film's equilibria with its two neighbouring solids. In rev-vdW-DF2's tests of this slab with Cl, CO and an adatom, a finer k-mesh than the energies' moved an energy of adsorption by up to 0.01 eV (0.8%), a wider cell (where the site was the same) by 0.009 eV (0.7%), and more held layers by 0.03 eV (2.3%), where the percentages are of those energies' mean size.", "method": "Plane-wave PAW DFT in our DFT code. rev-vdW-DF2 made the structures and vibrations, from starts that learned potentials proposed, and r²SCAN+rVV10, optB88-vdW and RPBE are single points on those structures. optB88-vdW is close kin to rev-vdW-DF2, so their agreement shows little. RPBE has no dispersion, so it binds large fragments too weakly, to the slab and to each other. A star marks what is adsorbed. Energies are electronic, with no zero-point energy unless they say so. PET-MAD ran with D3 dispersion. The slab is Ni42Si48, with its lowest 51 atoms held, in a cell of 1.16 nm² by 25 Å, with a dipole correction. Its k-mesh is 2×2 shifted for structures and 3×3 shifted for energies, which are extrapolated from a Gaussian smearing of 0.2 eV. Each energy had a search for lower electronic states. rev-vdW-DF2's also tested for a magnet, and the other methods have spin only where it found one. In a bond or a structure the slab's atoms are marked (s) and the layer's (l), and z is from the slab's highest atom under the layer alone. Atoms count as bonded within 1.22 times the sum of their covalent radii plus 0.1 Å, and hollows of different stacking aren't told apart. Wavenumbers are with the slab held still, so by the reduced mass the stretch of a bond to one of its atoms is too low, by up to about half where that atom is much the lighter. The layer is held still too, so the stretch of a heavy atom's bond to one of its light atoms can be several times too low. The layer's copies are spectators, and whatever the equation names is added to them. Every structure has that same count, which stay whole on the slab but are arranged anew, and its energy is taken against the layer alone, as its own search arranged it, which needn't be the lowest way. What is added can squeeze the spectators into the rest of a small cell, which can cost more than on a wide face at this coverage. Only a metal atom that is added, bare or in a complex, may bond to spectators, and not if one of its ligands is their like. Any other bond to one counts as another species, and so as another step. Whether such a layer would form, or last at a process's temperature, isn't tested here. Each reactant and product is at its lowest found, in a cell of its own with the whole layer. But SiH3Cl* was sought by landing the free molecule, so a lower form may lie behind a barrier. A path may pass through such a form, and the values still count from the given one.", "the_layer_alone_in_rev-vdW-DF2": {"copies_by_their_bonds": {"Cl to 1 Si": 6, "Cl to 1 Ni and 1 Si": 2}}, "search": "The learned potential PET-MAD began 18 scans and 40 guesses with the bonds half made, tried tops in 64 further arrangements of the spectators, and refined the lowest. DFT tried 2 of its lowest paths, and a lower one may exist. Moves between sites, of the spectators too, are taken to be faster than the step.", "known_errors": ["Against 15 barriers of small molecules on Ru, Rh, Ir and NiAl, derived from measurements (three are those of functionals that match molecular beams, one of them RPBE), the mean absolute error was 0.41 eV (46% of the mean size) in rev-vdW-DF2, 0.50 (55%) in r²SCAN+rVV10, 0.35 (39%) in optB88-vdW and 0.16 (18%) in RPBE. On average rev-vdW-DF2 put the 7 from the gas 0.56 eV (77%) too low, the 5 splittings on the surface 0.29 eV (31%) too low and the 3 recombinations 0.28 eV (22%) too high. In rev-vdW-DF2, 29 differences between them of over 0.2 eV (0.87 on average) were 58% off, and 86% had the right sign. So rev-vdW-DF2 missed our pass mark (0.2 eV and 25%, with differences under 50% off and 85% right in sign). RPBE met it. Trends between faces are barely tested. No measured case had a halogen, a precursor or a large ligand, or was on Mo or a silicide.", "That check is of clean faces. Among spectators only two values were checked, water's binding among O on Ru and CO's barrier to burning among O on Rh (with 0.44 of a layer, against the measured 0.5), and the mean absolute error was 0.18 eV (20% of the mean size) in rev-vdW-DF2, 0.33 (37%) in r²SCAN+rVV10, 0.18 (21%) in optB88-vdW and 0.27 (30%) in RPBE. These are too few for a pass.", "A lower arrangement may exist. A fragment that is no step's reactant has seldom had such a start.", "Of 161 random states and tops on covered faces, a search twice as long from another seed found one lower by over 0.1 eV for 29 (18%), by 1.12 eV at most, and only a higher one for 25. It found one for 1 of the 2 that had none.", "In 14 random cases with no spin in the narrower cells, VASP's r²SCAN+rVV10 gave the saddles' heights over their two ends within 0.008 eV of this program's on average (1.0% of their mean size), and 0.04 eV at worst."], "outcome": "The top is a saddle that was converged on DFT's forces, with a negative curvature along its mode. DFT relaxations from its two sides gave the structures before and after it. Those could stop at 0.05 eV/Å, so either may be a shelf and no true minimum.", "top_above_the_reactants_eV": {"covered": {"rev-vdW-DF2": 0.58, "r²SCAN+rVV10": 0.52, "optB88-vdW": 0.74, "RPBE": 1.2, "range": "0.68 eV, 89% of their mean size (0.22 eV without RPBE)"}, "clean": {"rev-vdW-DF2": 0.17, "r²SCAN+rVV10": 0.14, "optB88-vdW": 0.22, "RPBE": 0.27}}, "top_above_the_free_molecule_eV": {"covered": {"rev-vdW-DF2": 0.25, "r²SCAN+rVV10": 0.19, "optB88-vdW": 0.32, "RPBE": 1.37, "range": "1.18 eV, 222% of their mean size (0.13 eV without RPBE)", "signs": "agree"}, "clean": {"rev-vdW-DF2": -0.18, "r²SCAN+rVV10": -0.23, "optB88-vdW": -0.19, "RPBE": 0.45}}, "top_above_the_products_eV": {"covered": {"rev-vdW-DF2": 0.63, "r²SCAN+rVV10": 0.81, "optB88-vdW": 0.63, "RPBE": 0.68, "range": "0.18 eV, 26% of their mean size (0.18 eV without RPBE)"}, "clean": {"rev-vdW-DF2": 1.43, "r²SCAN+rVV10": 1.61, "optB88-vdW": 1.47, "RPBE": 1.48}}, "reaction_energy_eV": {"covered": {"rev-vdW-DF2": -0.05, "r²SCAN+rVV10": -0.29, "optB88-vdW": 0.12, "RPBE": 0.51, "range": "0.80 eV, 330% of their mean size (0.41 eV without RPBE)", "signs": "differ"}, "clean": {"rev-vdW-DF2": -1.26, "r²SCAN+rVV10": -1.47, "optB88-vdW": -1.24, "RPBE": -1.21}}, "rise_of_the_top_from_the_clean_face_eV": {"rev-vdW-DF2": 0.44, "r²SCAN+rVV10": 0.41, "optB88-vdW": 0.5, "RPBE": 0.93, "range": "0.52 eV, 91% of their mean size (0.09 eV without RPBE)", "signs": "agree"}, "rates": {"about": "By transition-state theory, at kT/h over the highest in free energy of the top and the two sides, with no tunnelling, diffusion or count of equivalent paths. Where two fragments meet, a constant is per site, and is to be multiplied by both coverages. The adsorbate's atoms vibrate harmonically on a rigid slab, with imaginary modes and those under 50 cm⁻¹ raised to that, which understates the entropy of what is loosely bound. They leave out the layer's own vibrations and the entropy of its arrangements.", "°C": [200, 300, 400], "forward": {"rev-vdW-DF2_zero_point_change_to_the_top_eV": -0.04, "rev-vdW-DF2_prefactor_over_the_top_at_300_°C_per_s": "2.2e+11", "log10_rate_constant_per_s": {"rev-vdW-DF2": [5.6, 6.6, 7.3], "r²SCAN+rVV10": [6.2, 7.1, 7.7], "optB88-vdW": [3.9, 5.2, 6.1], "RPBE": [-0.9, 1.2, 2.7], "range": [7.1, 5.9, 5.0], "range_without_RPBE": [2.3, 1.9, 1.6]}}, "backward": {"rev-vdW-DF2_zero_point_change_to_the_top_eV": -0.05, "rev-vdW-DF2_prefactor_over_the_top_at_300_°C_per_s": "1.5e+13", "log10_rate_constant_per_s": {"rev-vdW-DF2": [6.9, 8.1, 8.9], "r²SCAN+rVV10": [5.0, 6.5, 7.5], "optB88-vdW": [6.9, 8.1, 8.9], "RPBE": [6.4, 7.6, 8.5], "range": [1.9, 1.6, 1.4], "range_without_RPBE": [1.9, 1.6, 1.4]}}, "from_the_gas": {"about": "Of an ideal gas that is trapped at every collision, and then either leaves or takes this step, on 15 sites a nm². It assumes a free way to where the path begins, which may be a ready hole in the layer, so the real chance may be orders of magnitude lower.", "collisions_per_site_and_s_at_10_Pa": [9900.0, 9000.0, 8300.0], "log10_chance_per_collision_if_the_way_in_is_free": {"rev-vdW-DF2": [-6.5, -5.9, -5.5], "r²SCAN+rVV10": [-5.8, -5.3, -5.0], "optB88-vdW": [-7.2, -6.5, -6.0], "RPBE": [-18.5, -15.8, -13.9], "range": [12.7, 10.5, 8.9], "range_without_RPBE": [1.4, 1.2, 1.0]}}}, "in_rev-vdW-DF2": {"apart": {"SiH3Cl*": "it lies clear of the slab", "H*": "H to 1 Si", "SiH2Cl*": "Si to 1 Ni and 1 Si; H to 1 Ni"}, "along_the_path": {"before": {"eV_against_the_top_on_the_structures_mesh": -0.53, "parting_Si1–H3_Å": 1.54, "bonded": "H to 1 Ni"}, "top": {"eV_against_the_top_on_the_structures_mesh": 0.0, "parting_Si1–H3_Å": 2.06, "bonded": "Si to 1 Ni; H to 1 Ni and 1 Si"}, "after": {"eV_against_the_top_on_the_structures_mesh": -0.06, "parting_Si1–H3_Å": 2.4, "bonded": "Si to 1 Ni; H to 2 Ni and 1 Si"}}, "at_the_top": {"bonds_to_the_slab_Å": {"Si1–Ni(s)": [2.36], "H3–Ni(s)": [1.53], "H3–Si(s)": [1.86]}, "own_bonds_Å": {"Si1–H2": 1.49, "Si1–H4": 1.49, "Si1–Cl5": 2.07}, "bader_charge_e": -0.06, "bader_charges_e": {"Si1": 2.18, "H2": -0.63, "H3": -0.27, "H4": -0.61, "Cl5": -0.73}, "work_function_eV": {"the_layer_alone": 5.57, "with_it": 5.52}, "wavenumbers_cm-1": "428i 67 78 120 139 244 436 512 682 740 810 890 1740 2157 2176", "to_the_nearest_spectators_Å": ["H3–Cl(l) 2.55", "H2–Cl(l) 2.67", "Cl5–Cl(l) 3.15"], "structure_Å": "Si1 0.00 0.00 2.17; H2 0.83 -1.23 2.30; H3 -1.38 -0.78 0.86; H4 -1.17 -0.09 3.09; Cl5 1.20 1.52 2.91; Ni(s) -0.65 0.17 -0.09; Si(s) -2.96 -0.59 -0.11; Cl(l) -3.70 -0.55 1.89; Cl(l) 1.98 -3.59 1.82; Cl(l) 4.00 2.64 1.98"}}, "notes": ["On the clean face, the saddle's mode hardly changes the reacting Si–H distance, so it's mainly another motion, such as a turn, a slide or an approach to the slab.", "The two faces' tops are bound in unlike ways, so their difference includes a change of path.", "In RPBE the reactant lies above the free molecule at this structure, so barriers and rates from that state mean little there."], "doubts": ["The barrier to getting through the layer from the gas has no estimate here, and may be what limits this step."], "run_times": ["a search for a fragment's layers with the learned potential PET-MAD (106 atoms): 2,197 s on 16 vCPUs (AMD EPYC).", "anneals by molecular dynamics, and relaxations with a learned potential, and not DFT (98 atoms): 112 s on one shared H100.", "relaxations with a learned potential, and not DFT (98 atoms): 1 s on one shared H100.", "rev-vdW-DF2 relaxation of a slab in our DFT code, 5 runs (98 atoms): 70 to 90 s each on 16 vCPUs (AMD EPYC).", "rev-vdW-DF2 single point on a slab in our DFT code, with a search for lower electronic states, 3 runs (98 to 103 atoms): 60 to 418 s each on 16 vCPUs (AMD EPYC, Intel Xeon).", "a search for a fragment's poses with the learned potential PET-MAD (95 atoms): 294 s on 16 vCPUs (AMD EPYC).", "a search for a step's saddles with the learned potential PET-MAD, 2 runs (95 to 103 atoms): 1,781 to 2,940 s each on 16 vCPUs (AMD EPYC).", "a search for a fragment's poses among spectators with the learned potential PET-MAD (103 atoms): 508 s on 16 vCPUs (Intel Xeon).", "rev-vdW-DF2 search for a saddle and its ends in our DFT code, with the learned potential PET-MAD choosing the steps (103 atoms): 3,276 s on 16 vCPUs (AMD EPYC).", "r²SCAN+rVV10 single point on a slab in our DFT code, with a search for lower electronic states, 2 runs (98 to 103 atoms): 278 to 451 s each on 16 vCPUs (AMD EPYC, Intel Xeon).", "optB88-vdW single point on a slab in our DFT code, with a search for lower electronic states, 2 runs (98 to 103 atoms): 71 to 86 s each on 16 vCPUs (AMD EPYC).", "RPBE single point on a slab in our DFT code, with a search for lower electronic states, 2 runs (98 to 103 atoms): 43 to 53 s each on 16 vCPUs (AMD EPYC).", "rev-vdW-DF2 force constants of an adsorbate by finite differences in our DFT code (103 atoms): 648 s on 16 vCPUs (Intel Xeon)."]}